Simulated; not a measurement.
{"formula": "Nd6Si4S17", "space_group": "P-1", "property": "relaxed structure and formation energy", "method": {"name": "r²SCAN", "program": "our DFT code", "known_error": "On compounds of trivalent lanthanides with 4f in the core in our tests, it missed measured volumes by 1.5% and five formation enthalpies by 0.1 eV per atom on average. Its competing phases and elements may have used any of our builds. Put on one zero, their energies agreed within 0.13 meV per atom in nine of ten, but about one magnetic run in fifty ended in another state."}, "notes": ["A learned potential took the relaxation's first steps, and DFT finished it. No distortion of lower symmetry was looked for, except any that an order of spins or orbitals brings, so the crystal may be unstable against one.", "The hull is built from a list of measured and predicted phases of these elements, in the same method. Most of those were relaxed by a learned potential and then loosely by DFT, which in a few left the potential's cell as it was.", "A label such as Nd1 counts that element's sites, in the structure's order.", "The formation energy is relative to double hcp Nd, diamond Si and orthorhombic S₈.", "Our list of phases has no other structure of this formula, so none was compared.", "Nd is calculated as trivalent, with its 4f electrons held in the core, so their moment and levels are left out. Its PAW file is pslibrary's, regenerated with an added f projector that was set by agreement with VASP.", "Holding 4f in the core leaves false steps in formation energy from one lanthanide to the next. The energy above the hull mostly cancels these steps. A frozen 4f shell overstates the lanthanides' contraction. In our r²SCAN tests against measured cells, insulators' volumes were typically 2% too large with Pr or Nd and 1 to 2% too small with Dy to Tm, against 0.5% too large with Y, La or Lu.", "The gap in r²SCAN is usually too narrow, but the 4f levels that are left out, above all Pr's and Tb's, can really lie inside a wide gap, and make the real one narrower still."], "values": {"formation_energy_eV_per_atom": -1.702, "energy_above_hull_meV_per_atom": 9, "band_gap_eV": 2.83, "gap_is_direct": false, "least_direct_gap_eV": 2.85, "density_g_per_cm3": 4.0, "volume_Å3_per_atom": 23.42, "magnetic_order_without_4f_moments": "none", "dimensions_of_bonding": 3, "is_polar": false, "nearest_neighbours_Å": {"Si–S": 2.09, "Nd–S": 2.77}, "neighbours": {"Nd1 and Nd2": "9 S at 2.77 to 3.63 Å", "Nd3, Nd4 and Nd6": "8 S at 2.87 to 3.31 Å", "Nd5": "7 S at 2.83 to 3.00 Å", "Si1, Si2, Si3 and Si4": "4 S at 2.09 to 2.15 Å [SiS₄ tetrahedron, angles 101 to 119°]", "S1, S11, S14 and S17": "1 Si at 2.09 to 2.11 Å and 2 Nd at 2.83 to 2.99 Å", "S2": "1 Si at 2.15 Å and 4 Nd at 2.97 to 3.31 Å", "S3, S5, S6, S7, S8, S9, S12, S13, S15 and S16": "1 Si at 2.11 to 2.14 Å and 3 Nd at 2.87 to 3.27 Å", "S4": "4 Nd (1 at 2.77, 2 at 2.88 and 1 at 2.96 Å)", "S10": "1 Si at 2.09 Å and 3 Nd (1 at 2.97, 1 at 3.13 and 1 at 3.63 Å)"}, "shortest_distances_of_other_pairs_Å": {"Nd–Si": 3.54}, "lowest_mixture_of_other_formulas": [{"formula": "Nd4Si3S12", "space_group": "P2_1/c", "share_of_atoms": 0.938, "formation_energy_eV_per_atom": -1.666, "structure_is_by_analogy": true}, {"formula": "Nd2S3", "space_group": "Pnma", "share_of_atoms": 0.062, "formation_energy_eV_per_atom": -2.39, "structure_is_from": "the Materials Project"}], "energy_above_that_mixture_meV_per_atom": 9}, "measured": ["Measured: density 4.104 g/cm³ (triclinic, calculated from X-ray cell)."], "structure": {"cell": {"a": 8.988, "b": 9.967, "c": 14.271, "alpha": 82, "beta": 87.27, "gamma": 89.18}, "sites": [["Nd", "2i", 0.0153, 0.2665, 0.4635], ["Nd", "2i", 0.0861, 0.5799, 0.1657], ["Nd", "2i", 0.1054, 0.8848, 0.8154], ["Nd", "2i", 0.3348, 0.9108, 0.3424], ["Nd", "2i", 0.366, 0.5624, 0.6766], ["Nd", "2i", 0.4486, 0.2381, 0.0018], ["Si", "2i", 0.232, 0.9388, 0.0992], ["Si", "2i", 0.2497, 0.0006, 0.5837], ["Si", "2i", 0.2497, 0.5597, 0.9229], ["Si", "2i", 0.278, 0.5565, 0.3931], ["S", "2i", 0.011, 0.8737, 0.1152], ["S", "2i", 0.0158, 0.9942, 0.6219], ["S", "2i", 0.0409, 0.6491, 0.9518], ["S", "2i", 0.0643, 0.6431, 0.72], ["S", "2i", 0.1102, 0.7007, 0.3439], ["S", "2i", 0.1851, 0.4794, 0.5303], ["S", "2i", 0.2494, 0.1144, 0.1682], ["S", "2i", 0.2553, 0.3838, 0.852], ["S", "2i", 0.2986, 0.8078, 0.5417], ["S", "2i", 0.3093, 0.4132, 0.2995], ["S", "2i", 0.3053, 0.1339, 0.4606], ["S", "2i", 0.3204, 0.9824, 0.9569], ["S", "2i", 0.3406, 0.5007, 0.0565], ["S", "2i", 0.3541, 0.032, 0.7069], ["S", "2i", 0.3693, 0.7826, 0.1661], ["S", "2i", 0.3806, 0.7121, 0.8386], ["S", "2i", 0.484, 0.653, 0.3985]], "relaxed_in": "r²SCAN", "before_relaxation": {"source": "a calculated one from the Materials Project", "space_group": "P-1", "cell": {"a": 8.966, "b": 9.981, "c": 14.262, "alpha": 82, "beta": 87.01, "gamma": 89.29}, "sites": [["Nd", "2i", 0.018, 0.2682, 0.4608], ["Nd", "2i", 0.0846, 0.5806, 0.1659], ["Nd", "2i", 0.1064, 0.8848, 0.816], ["Nd", "2i", 0.3324, 0.911, 0.3423], ["Nd", "2i", 0.3683, 0.5641, 0.676], ["Nd", "2i", 0.4484, 0.2385, 0.0015], ["Si", "2i", 0.231, 0.9386, 0.0988], ["Si", "2i", 0.2496, 0.0001, 0.5839], ["Si", "2i", 0.2506, 0.5599, 0.923], ["Si", "2i", 0.2758, 0.5577, 0.3937], ["S", "2i", 0.0095, 0.8734, 0.1149], ["S", "2i", 0.0153, 0.993, 0.6229], ["S", "2i", 0.0415, 0.649, 0.9522], ["S", "2i", 0.0668, 0.6429, 0.7213], ["S", "2i", 0.1077, 0.7009, 0.345], ["S", "2i", 0.1849, 0.4801, 0.5314], ["S", "2i", 0.2481, 0.1142, 0.1675], ["S", "2i", 0.2571, 0.3847, 0.8518], ["S", "2i", 0.2972, 0.8078, 0.5415], ["S", "2i", 0.3041, 0.4124, 0.3014], ["S", "2i", 0.3065, 0.1333, 0.4609], ["S", "2i", 0.321, 0.9819, 0.9567], ["S", "2i", 0.3402, 0.5008, 0.0568], ["S", "2i", 0.3551, 0.0313, 0.7066], ["S", "2i", 0.3674, 0.7829, 0.1662], ["S", "2i", 0.3825, 0.7121, 0.8386], ["S", "2i", 0.483, 0.6536, 0.3968]]}}, "notes_on_the_results": {"notes": ["Through its 7 to 9 S, each Nd shares faces with 0 to 2 Nd, edges with 2 to 6 Nd and 2 to 4 Si, and corners with 4 to 8 Nd and 0 to 2 Si. Through their 4 S, Si1 and Si4 each share edges with 5 Nd, and a corner with 1 Nd. Through its 4 S, Si2 shares edges with 4 Nd, and corners with 3 Nd. Through its 4 S, Si3 shares edges with 6 Nd.", "The relaxed crystal is itself among the listed phases, one from the Materials Project, and the Materials Project or the COD lists a sample in its space group.", "No moments survive from a start with parallel spins.", "The band gap is indirect, from a point near k = (−0.06, 0.3, 0.46) to a point near k = (0.2, −0.22, 0). At their nearest, the two edges' k-points lie 0.22 Å⁻¹ apart. The least direct gap lies at a point near k = (0.19, −0.28, 0.03). Here k is in the reciprocal axes of the conventional cell."]}, "run_times": {"relaxation_and_ground_state": ["The learned potential PET-OMat, first guess at the structure, which DFT may not use (54 atoms): 11 s on 4 vCPUs (Intel Xeon).", "Our DFT code, r²SCAN single point, 2 runs (54 atoms): 25 s (8 k-points, spin-polarised) and 33 s (36 k-points) on 16 vCPUs (AMD EPYC).", "Our DFT code, r²SCAN relaxation (54 atoms, 8 k-points, 6 steps): 26 s on 16 vCPUs (AMD EPYC).", "Our DFT code, r²SCAN single point with band energies, 3 runs (54 atoms, 8 k-points): from 49 s (bands at 45 k-points) to 72 s (bands at 78 k-points) on 16 vCPUs (AMD EPYC), summing to 3.2 min.", "Together these used 74 vCPU-minutes."]}}